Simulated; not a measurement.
{"formula": "Pt4Cu3Si", "space_group": "I4/mmm", "property": "orbital make-up of the electronic states", "method": {"name": "r²SCAN, with Löwdin's projections of the states", "program": "our DFT code", "known_error": "In our tests on 61 crystals, our DFT code and VASP agreed within 0.05 eV on a centre and 1 point on a share nine times in ten, but another choice of orbitals often changes a share by 10 to 60% of itself, and typically moves a centre by 0.1 eV, or by 0.3 for an early metal's d and 0.7 for a metal's p."}, "notes": ["Our DFT code projects the states on free atoms' orbitals, made orthogonal by Löwdin's method, and our own script averages over energy, so counts and shares are approximate.", "A shell's centre is the mean energy of the middle 80% of its filled states, over all its element's atoms, and its marks are the means around their 10% and 90% points. Its count includes its share of the bonds, so a formally empty shell has one too.", "Energies are from the Fermi level, and states are counted down to −12 eV, or −17 for Si 3p. A shell may have gaps between its marks, so its centre is a mean and needn't be a level. Weight in a distant band can pull a mark far out, and the centre too.", "Densities of states are of both spins, and are converged to about 5%, except beside narrow peaks and in dips. Those at the Fermi level are averaged over about 0.1 eV, so beside a steep edge they take in its tail.", "The rest of the states lies in shells that aren't named, such as most elements' outer s, or in no orbital, as between the atoms. Most metals' empty p shells aren't projected on, so their neighbours' counts and shares take in part of that weight.", "These states are calculated without spin–orbit coupling, which would split Pt 5d."], "values": {"filled_shells": {"Pt 5d": {"electrons_per_atom": 9.1, "centre_eV": -3.65, "lower_mark_eV": -6.1, "upper_mark_eV": -1.1}, "Cu 3d": {"electrons_per_atom": 9.7, "centre_eV": -2.51, "lower_mark_eV": -4.6, "upper_mark_eV": -1.1}, "Si 3p": {"electrons_per_atom": 2.8, "centre_eV": -5.68, "lower_mark_eV": -8.0, "upper_mark_eV": -1.7}}, "states_at_the_fermi_level_per_eV_per_atom": 0.33, "mean_states_per_eV_per_atom_in_ranges_from_the_fermi_level": {"−1.5 to 0 eV": 0.98, "−0.3 to 0 eV": 0.36, "0 to 0.3 eV": 0.29, "0 to 1.5 eV": 0.28}, "shares_at_the_fermi_level_percent": {"Pt 5d": 44, "Cu 3d": 21, "Si 3p": 10, "the rest": 25}, "states_at_the_fermi_level_per_eV_per_atom_of_its_element": {"Pt 5d": 0.29, "Cu 3d": 0.19, "Si 3p": 0.26}}, "structure": {"cell": {"a": 3.986, "c": 13.52}, "sites": [["Pt", "8g", 0, 0.5, 0.1192], ["Cu", "2a", 0, 0, 0], ["Cu", "4e", 0, 0, 0.2486], ["Si", "2b", 0, 0, 0.5]], "relaxed_in": "r²SCAN", "starting_structure": "a calculated one from the Alexandria database"}, "ground_state": {"method": "r²SCAN", "program": "our DFT code", "energy_above_hull_meV_per_atom": 35, "magnetic_order": "none"}, "notes_on_the_results": {"notes": ["Within 1.5 eV of the Fermi level the density of states, per eV and atom and averaged over about 0.1 eV, is highest (1.84) at the lower end of that range. Within 1.5 eV of the Fermi level it is lowest (0.24) at +0.40 eV."]}, "run_times": {"this_property": ["Our DFT code, r²SCAN single point with density of states (8 atoms, 9×9×9 k-mesh, 17×17×17 k-mesh for the density of states): 19 s on 16 vCPUs (AMD EPYC)."]}}